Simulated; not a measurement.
{"formula": "Sr5Zn3", "space_group": "P4/mmm", "property": "Bader charges", "method": {"name": "r²SCAN, with Bader's analysis of the density", "program": "our DFT code", "known_error": "In our tests on over 100 crystals, our DFT code's and VASP's mean charges of an element differed by 0.01 e in the median, and by about 0.3 e at most, in perchlorates, where our DFT code's match a calculation with all the electrons."}, "notes": ["Sites are numbered by element in the order of the structure's list, and are given only where an element's atoms differ by 0.05 e or more.", "A Bader charge is not an oxidation state: in a salt it's usually smaller, and in an alloy it also counts how the atoms share the space.", "Our own script averages the atoms' charges, and gives any maximum of the density on a bond between two like atoms of a non-metal or metalloid to those atoms.", "Electrons between the atoms, as in an electride, count as an atom's unless the density has a maximum there."], "values": {"mean_charges_e": {"Sr": 1.04, "Zn": -1.73}, "charges_of_unlike_sites_e": {"Sr1": 1.23, "Sr2": 1.0, "Sr3": 0.97, "Zn1": -1.97, "Zn2": -1.61}, "mean_basin_volumes_Å3": {"Sr": 28.5, "Zn": 46.9}}, "structure": {"cell": {"a": 3.941, "c": 18.234}, "sites": [["Sr", "1a", 0, 0, 0], ["Sr", "2g", 0, 0, 0.2079], ["Sr", "2h", 0.5, 0.5, 0.3972], ["Zn", "1b", 0, 0, 0.5], ["Zn", "2h", 0.5, 0.5, 0.1078]], "relaxed_in": "r²SCAN", "starting_structure": "a calculated one from the Alexandria database"}, "ground_state": {"method": "r²SCAN", "program": "our DFT code", "energy_above_hull_meV_per_atom": 12, "magnetic_order": "none"}, "run_times": {"this_property": ["Our DFT code, r²SCAN single point with Bader charges (8 atoms, 324 k-points): 18 s on 4 vCPUs (AMD EPYC)."]}}